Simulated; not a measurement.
{"formula": "Sc2Rh3In2", "space_group": "R-3m", "property": "plasma frequency and Fermi velocity", "method": {"name": "r²SCAN", "program": "The DFT code and BoltzTraP2 26.3.1", "known_error": "In our tests on 28 metals, its plasma frequencies missed the measured ones by 13% in the median and were mostly too high, most of all in the magnets Fe and FeSn, at 1.7 and 2.6 times the measured."}, "notes": ["BoltzTraP2 interpolated the bands from 169 irreducible k-points. The sums over the Fermi surface are at 300 K, without spin–orbit coupling. The plasma frequency is Drude's, unscreened. All electrons are taken to have one mean free path λ, which isn't calculated. Correlations that make electrons heavier are left out."], "structure": {"cell": {"a": 4.515, "c": 21.713}, "sites": [["Sc", "6c", 0, 0, 0.3803], ["Rh", "3a", 0, 0, 0], ["Rh", "6c", 0, 0, 0.255], ["In", "6c", 0, 0, 0.1283]], "relaxed_in": "r²SCAN", "starting_structure": "a calculated one from the Alexandria database"}, "values": {"plasma_frequency_eV": 4.11, "rms_fermi_velocity_1e5_m_per_s": 5.1, "resistivity_times_mean_free_path_1e-16_ohm_m2": 16.3, "lowest_plasma_frequency_eV": 4.09, "highest_plasma_frequency_eV": 4.12, "resistivity_times_mean_free_path_along_best_axis_1e-16_ohm_m2": 16.0, "resistivity_times_mean_free_path_along_worst_axis_1e-16_ohm_m2": 16.9}, "ground_state": {"method": "r²SCAN", "program": "dft", "energy_above_hull_meV_per_atom": 67, "magnetic_order": "none"}, "notes_on_the_results": {"notes": ["The plasma frequency is 4.12 eV in the ab plane and 4.09 along c, with a root mean square of 4.11. On their own k-mesh, these sums have 0.45 states per eV and atom at the Fermi level.", "The resistivity times λ is 16.0 × 10⁻¹⁶ Ω m² in the ab plane and 16.9 along c, with a harmonic mean of 16.3."]}, "run_times": {"this_property": ["r²SCAN single point with band energies, 2 runs (7 atoms, 392 k-points): 14 s (bands at 80 k-points) and 16 s (bands at 169 k-points) on 4 vCPUs (AMD EPYC).", "r²SCAN single point with band energies (7 atoms, 392 k-points, bands at 320 k-points): 18 s on 16 vCPUs (Intel Xeon).", "BoltzTraP2, band interpolation and Boltzmann transport, 2 runs (7 atoms, 4 bands): 5 s (80 irreducible k-points) and 5 s (169 irreducible k-points) on 4 vCPUs (AMD EPYC).", "Together these used 7.5 vCPU-minutes."]}}